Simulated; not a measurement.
{"stack_from_the_bottom_up": "Cu(111) | Al2Mo-terminated Al5Mo(0001)", "subject": "The electrical resistance and the adhesion of a clean, sharp join of two conductors, as at the floor of a via in a chip's wiring.", "series": ["Sharp joins with Cu(111) (what changes is the other conductor, and with it the match of the lattices)", "Sharp joins with Al2Mo-terminated Al5Mo(0001) (what changes is the other conductor, and with it the match of the lattices)"], "method": {"structure": "Plane-wave PAW r²SCAN in our DFT code, at 0 K, with a smooth cutoff centred on 450 eV and no spin–orbit coupling. The slab has 35 atoms and 21 Å², with vacuum beyond it and a dipole correction. Its crystals share one plane lattice, at which each bulk was relaxed along the normal. Each lead's outer planes keep that bulk's spacing, and the upper ones move as one block. The rest was relaxed with 36 k-points in the plane and 0.2 eV of Gaussian smearing, without spin.", "search": "The learned potentials PET-MAD-XS and PET-MAD proposed forms, in 360 relaxations and short anneals. Those varied each crystal's translation and twin, and the number of each lead's atoms at its face (by whole formula units), which come from or go to its bulk. 2 of 2 independent searches ended within 0.01 J/m² of PET-MAD's lowest. r²SCAN relaxed 4 forms, and the lowest that kept both leads' crystals whole is given. The faces, their terminations and orientation, and the repeat were chosen, and not searched. The interfaces were kept sharp, so mixing and reaction weren't tried.", "resistance": "Landauer transmission at zero bias between two semi-infinite perfect crystals, from plane-wave PAW DFT in our DFT code, in r²SCAN, PBEsol and LAK (the meta-GGA of Lebeda, Aschebrock and Kümmel), all on one structure. The junction's potential comes from a slab of 94 atoms, with about 15 Å or more of each crystal, k-points that span 38 Å or more, a Gaussian smearing of 0.1 eV and no search for lower electronic states. Each crystal's potential comes from a bulk run of its own. The plane waves fade out smoothly around 450 eV in r²SCAN, 360 eV in PBEsol and 570 eV in LAK. The conductance per area, G, is averaged over the electrons' energies at 300 K, with the atoms at rest, and is summed over 244 inequivalent k-points in r²SCAN, on a fixed mesh of 22×22. With G₁ and G₂ the perfect crystals' ballistic conductances, the specific resistance is 1/G − (1/G₁ + 1/G₂)/2, a formula that takes the arriving electrons' directions to be randomised. 1 fΩ m² is 10⁻¹⁵ Ω m².", "adhesion": "The work of adhesion parts two materials. A bare lead is left with a perfect, pure face, for which any atoms come from or go to its bulk. Each half keeps the stack's plane lattice, and was shaken and relaxed by r²SCAN, with no search for reconstructions. The energies are single points with 80 k-points and 0.15 eV of smearing, extrapolated to none, each with a search for lower electronic states, which tries other magnetic orders in r²SCAN only. PBEsol and RPBE use r²SCAN's structures, scaled evenly to their own mean volume of the two leads."}, "checks_and_errors": {"resistance": "This method missed its lab check. On sharp joins of 27 pairs of elemental metals, the main method differed from the resistances measured in cold, mostly sputtered multilayers by a factor of 1.8 on average, with 16 too high, and several off by over threefold. A magnet counted by a quarter of the sum of its two spins' resistances. Without the 4 pairs that mix most in those samples the mean factor was 1.6. Where two pairs' measurements differ by over 75%, it ordered them rightly 83% of the time. Through a layer of h-BN it was many orders of magnitude under the one measurement, whose transferred sheet may not have been in clean contact. We found no usable measurement for a conducting liner, a residue or a compound's join. As a second code, SIESTA with TBtrans repeated 88 of our smaller junctions in PBEsol, on the same structures and by the same formula. Of those, 53 had a liner or residue, and 81 were drawn at random. It gave no result on 2 more. It hadn't finished 2 more. Our DFT code's whole resistance differed from SIESTA's by a median 1.9%, and by at most 17%.", "adhesion": "Works of adhesion missed our lab check, on 12 similar pairs, nearly all with Cu. Clean cells at 0 K differed from the measurements, most of which were made hot, by 99% of their size on average (10 too high).", "our_tests_of_these_stacks": "In 12 stacks, longer leads with refined k-points moved the resistance by under 4%, but by 9% through graphene. In eight, denser k-points moved the work by under 1%. Relaxing 4 Å more of each lead moved the work by up to 3%, and the resistance by up to 4% in six joins and by 5, 9 and 21% through three crystalline films. In 12 joins drawn at random, a search of twice the effort from another seed found a form over 0.01 J/m² lower once, by 0.02 J/m². Another orientation can change both values far more. ", "limits": "A real join is often rough, mixed or contaminated. A small repeat has no widely spaced misfit dislocations, and fixes the crystals' orientation and strain."}, "layers_in_r²SCAN": {"lower Cu": {"crystal": "fcc", "surface_cells": 4, "principal_strains_in_the_plane_percent": [-1.5, -1.5], "strain_along_the_normal_percent": 1.1}, "upper Al5Mo": {"crystal": "space group R-3c", "surface_cells": 1, "principal_strains_in_the_plane_percent": [1.6, 1.6], "strain_along_the_normal_percent": -0.8, "least_angle_between_its_closest_rows_and_those_of_the_crystal_below_deg": 28}, "atoms_added_to_the_lower_and_the_upper_lead's_perfect_face": [0, 0]}, "resistance": {"by_method": {"r²SCAN": {"specific_resistance_fOhm_m2": 7.54, "conductance_per_fOhm_m2": 0.1074, "perfect_crystal's_ballistic_conductance_per_fOhm_m2": {"lower Cu": 1.11, "upper Al5Mo": 0.38}, "percent_of_channels_reflected": {"lower Cu": 90.3, "upper Al5Mo": 71.7}, "percent_that_must_reflect_for_want_of_a_channel_at_the_same_wavevector_of_this_cell": {"lower Cu": 66.0, "upper Al5Mo": 0.0}, "change_in_the_resistance_on_every_other_k_point_percent": 2.8}, "PBEsol": {"specific_resistance_fOhm_m2": 7.46, "conductance_per_fOhm_m2": 0.1083, "perfect_crystal's_ballistic_conductance_per_fOhm_m2": {"lower Cu": 1.11, "upper Al5Mo": 0.377}, "percent_of_channels_reflected": {"lower Cu": 90.3, "upper Al5Mo": 71.3}, "percent_that_must_reflect_for_want_of_a_channel_at_the_same_wavevector_of_this_cell": {"lower Cu": 66.0, "upper Al5Mo": 0.0}, "change_in_the_resistance_on_every_other_k_point_percent": 2.7}, "LAK": {"specific_resistance_fOhm_m2": 7.54, "conductance_per_fOhm_m2": 0.1073, "perfect_crystal's_ballistic_conductance_per_fOhm_m2": {"lower Cu": 1.11, "upper Al5Mo": 0.377}, "percent_of_channels_reflected": {"lower Cu": 90.4, "upper Al5Mo": 71.6}, "percent_that_must_reflect_for_want_of_a_channel_at_the_same_wavevector_of_this_cell": {"lower Cu": 66.0, "upper Al5Mo": 0.0}, "change_in_the_resistance_on_every_other_k_point_percent": 2.9}}, "range_across_methods_as_percent_of_their_mean": 1.2, "what_it_adds_to_a_via_of_10_by_10_nm_in_r²SCAN_ohm": 75.4, "specific_resistance_if_the_join_scattered_every_electron_at_random_from_r²SCAN's_leads_fOhm_m2": 1.77}, "adhesion": {"lower Cu | upper Al5Mo": {"work_of_adhesion_J_m2": {"r²SCAN": 2.97, "PBEsol": 3.12, "RPBE": 2.32}, "work_functions_of_the_parted_faces_in_r²SCAN_eV": {"lower half": 4.93, "upper half": 4.21}}}, "other_low_forms": [{"r²SCAN_energy_over_the_given_form_J_m2": 0.008, "r²SCAN_specific_resistance_fOhm_m2": 10.1, "doubts": ["Some of these results are doubtful; see the notes after them."], "notes_on_the_results": {"doubts": ["In r²SCAN: a crystal's potential in the slab strays from its bulk's by over 0.15 eV somewhere, so the slab may be too short."]}}], "bonds_and_charges_in_r²SCAN": {"lower Cu | upper Al5Mo": {"spacing_of_the_two_first_layers_A": 2.19, "their_ranges_of_heights_A": [0.26, 0.2], "pairs_of_the_two_materials": {"Cu-Al": {"shortest_A": 2.49, "within_3.04_A": {"per_nm2": 27.9, "mean_A": 2.51}}, "Cu-Mo": {"shortest_A": 2.49, "within_3.32_A": {"per_nm2": 4.7, "mean_A": 2.49}}}, "atoms_at_the_interface": {"lower Cu": {"Cu": {"atoms": 4}}, "upper Al5Mo": {"Al": {"atoms": 2}, "Mo": {"atoms": 1}}}}, "the leads' deeper relaxed planes": {"lower Cu": {"Cu": {"atoms": 8}}, "upper Al5Mo": {"Al": {"atoms": 5}, "Mo": {"atoms": 1}}}}, "notes": ["In r²SCAN, PBEsol and LAK: a crystal's potential in the slab strays from its bulk's by over 0.15 eV somewhere, so the slab may be too short."], "structure": {"about": "The relaxed slab. Its first 8 atoms and its next 6 are perfect crystal, which the lower and the upper lead continue.", "cell_A": [[4.9801, 0.0, 0.0], [-2.4901, 4.3129, 0.0], [0.0, 0.0, 33.0]], "atoms_A": [["Cu", 0.0, 2.875, 8.587], ["Cu", 1.245, 0.719, 8.587], ["Cu", 2.49, 2.875, 8.587], ["Cu", 3.735, 0.719, 8.587], ["Cu", -1.245, 3.594, 6.5], ["Cu", 0.0, 1.438, 6.5], ["Cu", 1.245, 3.594, 6.5], ["Cu", 2.49, 1.438, 6.5], ["Al", -0.389, 2.209, 23.589], ["Al", 1.994, 0.71, 23.589], ["Al", 2.101, 3.523, 23.589], ["Al", 3.725, 0.71, 25.684], ["Mo", 1.235, 2.147, 25.756], ["Al", -1.255, 3.585, 25.829], ["Cu", 3.736, 0.711, 14.672], ["Cu", 2.482, 2.862, 14.93], ["Cu", 1.243, 0.717, 14.93], ["Cu", 0.003, 2.866, 14.931], ["Cu", 2.469, 1.438, 12.735], ["Cu", 1.244, 3.562, 12.735], ["Cu", 0.02, 1.439, 12.735], ["Cu", -1.246, 3.584, 12.795], ["Cu", 1.245, 2.152, 10.642], ["Cu", -0.003, 4.307, 10.673], ["Cu", -1.246, 2.154, 10.674], ["Cu", -2.488, 4.307, 10.673], ["Al", -1.254, 3.586, 16.962], ["Mo", 3.723, 0.711, 17.167], ["Al", 1.237, 2.149, 17.025], ["Al", 0.409, 0.672, 19.227], ["Al", 2.927, 2.172, 19.228], ["Al", 0.369, 3.602, 19.228], ["Al", 1.234, 2.148, 21.318], ["Mo", -1.256, 3.586, 21.424], ["Al", 3.725, 0.71, 21.494]]}, "run_times": ["r²SCAN relaxation of a bulk crystal, in our DFT code (1 atoms): 5 s on 8 vCPUs (AMD EPYC).", "r²SCAN relaxation of a bulk crystal, in our DFT code (12 atoms): 18 s on 16 vCPUs (AMD EPYC).", "r²SCAN relaxation of the bulk crystals on their common plane lattice, in our DFT code (12 atoms): 59 s on 16 vCPUs (Intel Xeon).", "search for the stack's forms with the learned potentials PET-MAD-XS and PET-MAD, 2 runs (35 atoms): 112 to 163 s each on 16 vCPUs (AMD EPYC, Intel Xeon).", "r²SCAN relaxation of the stack, in our DFT code, 4 runs (35 atoms): 46 to 293 s each on 16 vCPUs (AMD EPYC, Intel Xeon).", "r²SCAN single point, in our DFT code, 4 runs (15 to 35 atoms): 337 to 632 s each on 16 vCPUs (AMD EPYC, Intel Xeon).", "r²SCAN relaxation of one of the parted halves, in our DFT code, 2 runs (15 to 20 atoms): 17 to 21 s each on 16 vCPUs (AMD EPYC).", "PBEsol relaxation of a bulk crystal, in our DFT code (1 atoms): 5 s on 8 vCPUs (AMD EPYC).", "PBEsol relaxation of a bulk crystal, in our DFT code (12 atoms): 387 s on 16 vCPUs (Intel Xeon).", "PBEsol single point, in our DFT code, 3 runs (15 to 35 atoms): 293 to 474 s each on 16 vCPUs (Intel Xeon).", "RPBE relaxation of a bulk crystal, in our DFT code (1 atoms): 5 s on 8 vCPUs (AMD EPYC).", "RPBE relaxation of a bulk crystal, in our DFT code (12 atoms): 32 s on 16 vCPUs (AMD EPYC).", "RPBE single point, in our DFT code, 3 runs (15 to 35 atoms): 61 to 630 s each on 16 vCPUs (AMD EPYC, Intel Xeon).", "r²SCAN transmission in our DFT code, 2 runs (94 atoms): 35 to 37 s each on one H100.", "PBEsol transmission in our DFT code (94 atoms): 31 s on one H100.", "LAK transmission in our DFT code (94 atoms): 41 s on one H100."]}